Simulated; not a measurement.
{"formula": "CdSbP", "space_group": "C2", "property": "point defect", "of": {"defect": "Ge on P's site"}, "method": {"name": "HSE06 supercell at one k-point, with the atoms held where r²SCAN+rVV10 left them after a search in PBEsol, and corrected for its size", "program": "VASP 6.6.1, with our DFT code for the band gap and the permittivities, and pydefect 0.10.1 for the correction"}, "notes": ["Charges from +1 to −1 were calculated, in a supercell of 48 atoms whose images lie 11.5 Å apart. There, at one mean-value k-point, away from Γ, VASP relaxed nine defect structures with PBEsol, and then, with r²SCAN+rVV10, the best at each charge that the defect held. A relaxation stops, often at its first step in the second functional, once it is predicted to gain under 4 meV more in the first or 8 meV in the second, and that gain is counted. One that runs out of steps may have up to 50 meV left. The size correction (after Kumagai and Oba) uses a static permittivity of 19 to 24 by axis.", "VASP then ran HSE06 on three of the defect's structures and on the perfect cell, with the atoms held. Those are the states that were stable in r²SCAN or might become so, and the hybrid hasn't tested any other charge. The valence-band top is the perfect cell's highest level, moved by r²SCAN's step from its k-point to the true top, and the gap of 0.7 eV is HSE06's by our DFT code. These values leave out spin–orbit coupling, which hardly changes the ground state's gap.", "Only the nearest neighbours are listed, so longer bonds may be left out."], "caution": "Some of these results are doubtful; see the notes after them.", "structure": {"cell": {"a": 4.75, "b": 11.494, "c": 6.212, "beta": 111.72}, "sites": [["Cd", "2a", 0, 0, 0], ["Cd", "2b", 0, 0.3053, 0.5], ["Sb", "4c", 0.0273, 0.6653, 0.7815], ["P", "4c", 0.1934, 0.358, 0.1681]], "relaxed_in": "r²SCAN+rVV10", "starting_structure": "a calculated one from the Alexandria database"}, "values": {"host_band_gap_eV": 0.71}, "ground_state": {"method": "r²SCAN+rVV10", "program": "our DFT code", "energy_above_hull_meV_per_atom": 64, "magnetic_order": "none"}, "repeats": [{"of": "the study of a defect in HSE06", "report": ["Where the record gives no value, any figure that this repeat has for it isn't a value either.", "Our DFT code repeated one HSE06 run for each charge that counts, on the structure that was picked from VASP's runs, with its own PAW files. Counting from the valence-band top, it has (+1/−1) at 0.11 eV (0.12 eV). VASP's values are in brackets. The gap, the step from the supercell's k-point to the true valence-band top and the permittivity weren't repeated. Our DFT code's orbitals weren't examined, so VASP's runs decide which states count.", "The repeat doesn't remove any doubt that the notes give."], "run_times": {"this_calculation": ["Our DFT code, HSE06 single point, 3 runs (48 atoms, 1 k-point): from 74 s to 98 s (charged cell) on 16 vCPUs (Intel Xeon), summing to 4.2 min.", "pydefect, finite-size charge corrections, 2 runs: 3 s each on 4 vCPUs (AMD EPYC).", "Our DFT code, r²SCAN+rVV10 single point with band energies (6 atoms, 180 k-points, bands at 26 k-points): 20 s on 4 vCPUs (Intel Xeon).", "Together these used 70 vCPU-minutes."]}}], "notes_on_the_results": {"notes": ["A carrier is widely spread in the hybrid. In so small a cell its exchange with itself and the size correction then make its level too deep, so that isn't settled.", "A charge of +1 isn't counted, since its last carriers are probably the band's own, which only so small a cell holds near the defect.", "As the Fermi level rises through the gap, the defect's charge seems to go from +1 to −1. (+1/−1) isn't settled, and came out 0.12 eV above the valence-band top and 0.59 eV below the conduction-band bottom. It takes more than one electron at once (negative U), and there the charge 0 lies 0.12 eV higher by a hydrogen-like estimate.", "Counting from the valence-band top, the study from r²SCAN+rVV10's energies, in the same gap, has (0/−1) shallow, under 0.01 eV from the valence-band top by a hydrogen-like model.", "At a charge of −1, it has 1 P at 2.38 Å, 2 Cd at 2.60 to 2.63 Å and 1 Sb at 2.67 Å, where P had 1 P at 2.21 Å, 1 Sb at 2.54 Å and 2 Cd at 2.62 to 2.65 Å. At a charge of +1, it has 1 P at 2.36 Å, 2 Cd at 2.67 to 2.83 Å and 1 Sb at 2.69 Å, where P had 1 P at 2.21 Å, 1 Sb at 2.54 Å and 2 Cd at 2.62 to 2.65 Å.", "In HSE06 some of the charge is in a band at a charge of 0, so that state is left out.", "At a charge of +1 a carrier has a wide orbital, which in so small a cell gains up to 0.10 eV too much by exchange with itself, so it may be bound that much less.", "These further numbers aren't settled. A state at a charge of 0 isn't counted, since some of the charge is in a band. If it is counted, then by HSE06's own states, at +1, 0 and −1, (+1/0) lies 0.09 eV above the valence-band top, and (0/−1) lies 0.15 eV above the valence-band top. The energy of so spread a hole depends on the cell. At its one k-point, the perfect crystal's highest filled level lies 0.22 eV below the valence-band top, and the hole gains up to 0.10 eV by exchange with itself.", "The remaining notes are on the crystal's structure and ground state.", "In r²SCAN+rVV10, a gap as narrow as this crystal's is often half the real one, or less."], "on_the_method": {"known_error": "Only two deep acceptors' levels were checked, which were 0.06 and 0.13 eV deeper than measured."}}, "run_times": {"this_property": ["Our DFT code, r²SCAN single point, 2 runs (6 atoms): 9 s (60 k-points) and 45 s (240 k-points) on 4 vCPUs.", "Our DFT code, r²SCAN single point with band energies, 4 runs (6 atoms, 160 k-points): from 8 s (bands at 20 k-points) to 34 s (bands at 244 k-points) on 4 vCPUs (Intel Xeon), summing to 75 s.", "Our DFT code, HSE06 single point with band energies (6 atoms, 108 k-points, bands at 7 k-points): 2.8 min on 16 vCPUs (Intel Xeon).", "Our DFT code, r²SCAN single point with band energies (6 atoms, 180 k-points, bands at 4 k-points): 12 s on 4 vCPUs (Intel Xeon).", "Our DFT code, r²SCAN DFPT Γ-point phonons, permittivity and Born charges with their ground state (6 atoms, 160 k-points, 1,089-point k-mesh for the density and further k-points of its own for the field's response): 6.4 min on 16 vCPUs (Intel Xeon).", "pydefect, finite-size charge corrections, 10 runs: 2 to 3 s each on 4 vCPUs, summing to 22 s.", "Its runs, timed or not, include those on the perfect crystal, and the semilocal search for the defect's structures."]}}